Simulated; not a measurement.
{"formula": "Sr3Fe2WO9", "space_group": "C2/m", "property": "refractive index and optical absorption", "method": {"name": "r²SCAN+U by independent particles, moved to HSE06's gap, without excitons, local fields, phonons or spin–orbit coupling", "program": "dft", "known_error": "We have no test on magnets, and in our tests on 54 other crystals with direct gaps over 1.2 eV, it missed the refractive index measured below the gap by 3% on average."}, "notes": ["In a magnet one shift for all transitions is crude, and those within an ion's own shell, which colour many such crystals, are missing. If p, d or f levels of W form a band edge, spin–orbit coupling mixes them, which can brighten a weak or forbidden transition, though not one that parity forbids, and can shrink the spread between polarisations.", "The onsets share the error of HSE06's gap. In our tests on 44 magnetic insulators of 3d metals, HSE06 missed the measured gap, mostly an edge of absorption, by 0.7 eV on average, and was usually too wide.", "The remaining notes are on the crystal's structure and ground state.", "In our tests on oxides, the gap in r²SCAN with a U missed measured ones by 0.5 eV on average, and was about as often too wide as too narrow.", "r²SCAN+U can choose the wrong magnetic order, or give one to a crystal that really has none."], "caution": "Some of these results are doubtful; see the notes after them.", "values": {"refractive_index_at_long_wavelengths": 2.18, "electronic_permittivity": 4.77, "refractive_index_at_589_nm": 2.28, "refractive_index_at_589_nm_by_polarisation": {"along b": 2.27, "at 48° from a": 2.28, "at 29° from c": 2.29}, "birefringence_at_long_wavelengths": 0.012, "birefringence_at_589_nm": 0.017, "abbe_number": 16, "onset_of_direct_absorption_at_1_per_μm_eV": 3.36, "onset_above_band_gap_eV": 0.56, "onset_of_direct_absorption_at_10_per_μm_eV": 3.98, "direct_absorption_at_589_nm_per_μm": 0, "efficiency_of_an_ideal_solar_cell_0.5_μm_thick_by_direct_absorption_percent": 2.3}, "structure": {"cell": {"a": 17.591, "b": 7.945, "c": 5.555, "beta": 108.25}, "sites": [["Sr", "4g", 0, 0.233, 0], ["Sr", "8j", 0.159, 0.2408, 0.657], ["Fe", "2c", 0, 0, 0.5], ["Fe", "2d", 0, 0.5, 0.5], ["Fe", "4i", 0.1641, 0, 0.164], ["W", "4i", 0.3326, 0, 0.8348], ["O", "4h", 0, 0.2555, 0.5], ["O", "4i", 0.0778, 0, 0.3056], ["O", "4i", 0.0936, 0, 0.8237], ["O", "4i", 0.2419, 0, 0.5362], ["O", "4i", 0.2661, 0, 0.0486], ["O", "4i", 0.4014, 0, 0.6253], ["O", "4i", 0.4257, 0, 0.1282], ["O", "8j", 0.1694, 0.2585, 0.169]], "relaxed_in": "r²SCAN+U (U = 2.5 eV on Fe and 3 eV on W)", "starting_structure": "a guess, made by putting other elements into another crystal's structure, and relaxing or resizing it with learned potentials"}, "ground_state": {"method": "r²SCAN+U", "program": "dft", "energy_above_hull_meV_per_atom": 0, "magnetic_order": "antiferromagnetic"}, "notes_on_the_results": {"notes": ["Every transition is moved up by 0.83 eV, which makes the least direct gap 2.80 eV, as in HSE06. That is also its band gap.", "The transition across r²SCAN+U's least direct gap is weak: its Kane energy 2|p|²/m is 0.05 eV, as a mean over polarisations. That is summed over the 2 transitions within about 0.03 eV of the lowest. The first transition at that point whose mean Kane energy is 1 eV or more lies 1.95 eV higher.", "Direct absorption that is under 1 per μm, but can still matter in a thick piece, begins at the least direct gap of 2.80 eV.", "Some polarisation reaches 1 per μm at 2.84 eV, but from 2.85 to 3.35 eV none does, and only at 3.37 eV do they all. The first polarisation lies at 54° from a and the last at 7° from c, 48° apart. In between, the strongest absorption falls back to 0.13 per μm, at 3.17 eV.", "Up to 10 eV, the mean ε₂, smoothed, has a peak of 7.7 at 5.4 eV.", "Sunlight (AM1.5G) offers 3.1 mA/cm² above the band gap of 2.80 eV, of which a film 500 nm thick on a mirror, with no reflection at its front, absorbs 1.0. With only the radiative loss of a perfect absorber with that gap, a film's efficiency would be 2.3%.", "A weaker band lies below the main absorption, and the onset at 1 per μm may be either's."]}, "run_times": {"this_property": ["HSE06 single point with band energies (60 atoms, 8 k-points, bands at 6 k-points, spin-polarised): 1.7 min on 32 vCPUs (AMD EPYC).", "r²SCAN+U single point with independent-particle optics, 2 runs (60 atoms, 60 k-points, spin-polarised): 4.2 min (1 k-point for the optics, 202 empty bands) and 2.1 h (284 empty bands) on 16 vCPUs (AMD EPYC).", "Together these used 35 vCPU-hours."]}}